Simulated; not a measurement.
{"formula": "Fe5Pt3", "space_group": "Cmmm", "property": "phonon-limited electrical resistivity", "method": {"name": "Harmonic phonons and their coupling to each spin's electrons by linear response in PBEsol, without spin–orbit coupling, and then the Boltzmann equation with the spins held in the ground state's order, whose result our own script scales to the converged plasma energies", "program": "dft", "known_error": "It leaves out magnons and disorder of the spins, and in our tests it gave 0.24 to 0.79 times the measured resistivities of seven magnets that are ordered at 300 K, and Fe's current a polarisation of 21%, against 77% measured in a film (arXiv:2412.20531)."}, "notes": ["Its metals are perfectly ordered here, and a real alloy of them may not be. The resistivity is the ordered model's. Scattering by disorder is left out, and can far outweigh the phonons', so the disordered alloy's may be many times higher.", "The mesh of phonons stands for a supercell 11 Å wide.", "The resistivity that is given without an axis is the inverse of the conductivity's mean over directions, any mean free path is a mean too, and each plasma energy a root mean square.", "The current is shared between the spins by Ziman's formula, as if only phonons scattered, and no collision flipped a spin.", "Magnons and disorder of the spins are left out. They add to the resistivity and mix the two spins' currents, the more so the nearer the ordering temperature is, which isn't calculated here. Spin–orbit coupling, which mixes the spins, is left out too, and may matter with Pt.", "A magnet's phonons are interpolated plainly, with no correction from the mesh for the Fermi surface, which can put λ a fifth or more off.", "These numbers are for spins that are held in order, which can itself make directions differ. If the real crystal orders only below 300 K, or not at all, then at 300 K its current isn't polarised, and any disordered moments may scatter more than the phonons do.", "It's in PBEsol since we don't run r²SCAN's linear response on magnets.", "The remaining notes are on the crystal's structure and ground state.", "r²SCAN puts the magnetic metals Cr, Fe and Co too low in energy beside many of their compounds, so one that has been made can seem unstable, most of all where that element is among its competing phases.", "r²SCAN can give a metal moments that are too large, or that the real one lacks, and can choose the wrong order."], "caution": "Some of these results are doubtful; see the notes after them.", "structure": {"cell": {"a": 7.597, "b": 7.423, "c": 3.85}, "sites": [["Fe", "2a", 0, 0, 0], ["Fe", "4e", 0.25, 0.25, 0], ["Fe", "4h", 0.2601, 0, 0.5], ["Pt", "2b", 0.5, 0, 0], ["Pt", "4j", 0, 0.2362, 0.5]], "relaxed_in": "r²SCAN", "starting_structure": "a calculated one from the Alexandria database"}, "values": {"resistivity_300K_microohm_cm": 5.6, "resistivity_by_axis_300K_microohm_cm": {"a": 6.3, "b": 5.3, "c": 5.2}, "current_weighted_mean_free_path_300K_nm": 30, "currents_spin_polarisation_towards_the_majority_percent": 90, "largest_size_of_that_polarisation_along_any_direction_percent": 92, "carriers_by_spin": {"majority": {"plasma_energy_eV": 4.8, "states_at_fermi_level_per_eV_per_atom": 0.21, "electron_phonon_coupling_lambda": 0.14, "transport_electron_phonon_coupling": 0.12}, "minority": {"plasma_energy_eV": 3.0, "states_at_fermi_level_per_eV_per_atom": 0.68, "electron_phonon_coupling_lambda": 0.99, "transport_electron_phonon_coupling": 0.98}}}, "ground_state": {"method": "r²SCAN", "program": "dft", "energy_above_hull_meV_per_atom": 32, "magnetic_order": "ferromagnetic"}, "notes_on_the_results": {"notes": ["The values aren't for the structure given, but for the one to which it relaxes again in PBEsol, where its volume is 4.6% smaller and its cell's proportions change by 4%. The moments within its atoms' spheres are 14% below the ground state's, and its net moment is 14.56 μB per formula unit, against the ground state's 16.48.", "Any mean free path isn't scaled to the converged plasma energies, and its convergence wasn't checked. With an eighth of the points on the mesh for the Fermi surface, the resistivity differs by up to 3%. For any spin that carries much of the current, the full mesh's density of states is within 3% of the converged one. The phonons' own mesh wasn't refined. The phonons were calculated directly at none of the wavevectors that would double the primitive cell, so an instability there could be missed."]}, "run_times": {"this_property": ["PBEsol single point, 2 runs (8 atoms, spin-polarised): 5 s (72 k-points) and 32 s (900 k-points) on 4 vCPUs (AMD EPYC).", "PBEsol relaxation (8 atoms, 350 k-points, spin-polarised, 6 steps): 11 s on 16 vCPUs (AMD EPYC).", "PBEsol DFPT electron–phonon coupling with its ground state and Boltzmann resistivity (8 atoms, 9×9×9 k-mesh, 3×3×3 q-mesh, 22×22×22 fine k- and q-mesh, spin-polarised): 2.5 h on 60 vCPUs (Intel Xeon).", "Together these used 148 vCPU-hours."]}}